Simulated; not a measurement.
{"property": "capture of carriers at a defect's level", "host": "Hf₀.₅Zr₀.₅O₂ in hafnia's polar orthorhombic form, with Hf and Zr in alternate (001) planes", "formula": "HfZrO4", "space_group": "Pc", "defect": "Ga on a site of Hf next to W on a site of Hf", "symbol": "Ga_Hf–W_Hf", "level": "(0/-1)", "series": ["Capture at the levels of Ga_Hf–W_Hf in Hf₀.₅Zr₀.₅O₂ in hafnia's polar orthorhombic form, with Hf and Zr in alternate (001) planes", "Capture at the (0/-1) level of Ga_Hf in Hf₀.₅Zr₀.₅O₂ in hafnia's polar orthorhombic form, with Hf and Zr in alternate (001) planes, alone and with a neighbouring defect", "Capture at the (0/-1) level of W_Hf in Hf₀.₅Zr₀.₅O₂ in hafnia's polar orthorhombic form, with Hf and Zr in alternate (001) planes, alone and with a neighbouring defect"], "method": "Every value is calculated by DFT, and not measured, in our plane-wave PAW DFT code. Each is under its method's name: the screened hybrid HSE06; DD-r²SCAN, which is r²SCAN with a share of 1/ε∞ = 0.205 of unscreened exact exchange; the middle-range hybrid HISS; or plain r²SCAN, whose gap is too narrow. The cell has 144 sites, on r²SCAN's lattice, with one mean-value k-point and smooth cutoffs centred on 510 eV (HSE06 and HISS) and 540 eV (DD-r²SCAN and r²SCAN). Each charge's start came from a search of many sites, shapes and spins in r²SCAN and HSE06, on an earlier build. HSE06 relaxed those starts. To find two states that a downhill path joins, one charge's structure is then given the other charge and relaxed. Each method relaxed both states at those spins, and followed each along the line through the minima, with closed shells kept unpolarised. Lower electronic states were searched for at both minima's structures, and not at the other points. The points take a looser SCF tolerance than the default, which moved a test's energy by under 0.2 meV. Where the carrier leaves its orbital on the defect, the difference of the two curves is extended as a straight line. Levels have Kumagai and Oba's correction (Phys. Rev. B 89, 195205), and count from that method's own band edges. The ions beyond the cell are added, as a second vibration that a point charge displaces, to the relaxation energies, Huang–Rhys factors, light, barriers and cross-sections. Cross-sections follow Alkauskas, Yan and Van de Walle (Phys. Rev. B 90, 075202), on each method's anharmonic curves. All take HSE06's electron–phonon coupling with the bands within 26 meV of the edge, uncorrected for the cell's charge, and a point charge's Sommerfeld factor at HSE06's harmonic mean mass. That analysis is by our own code. There is no spin–orbit coupling, dispersion term, vibrational entropy or narrowing of the gap by vibrations.", "lab_check": {"result": "This kind missed most of the marks that were set before it was compared with measurements. Only its levels passed. The figures are HSE06's, mostly for Si, Ge and GaN, and no gate oxide or silicon nitride was checked.", "levels": "Passed in HSE06 and DD-r²SCAN, and missed in the other two. 55 of 57 were found, and missed by 0.13 eV on average (10% of the gap), and by up to 0.67. DD-r²SCAN's missed by 0.13, HISS's by 0.18 and r²SCAN's by 0.28. Differences within a host missed by 0.14 eV, which is 90% of their mean size, though those over 0.2 eV had the right sign in 93% of pairs. The only three in oxides (Ga₂O₃ and ZnO) were all about 0.4 eV too shallow (34 to 71% of their depth). HSE06's gaps of GaN and AlN are 8% too narrow, and the other hybrids' 5 to 16% too wide. Oxides' gaps may be further off.", "relaxation_energies": "Missed. 20 were too large by 0.17 eV on average (53% of the measured mean), as an offset and not a factor, and the other hybrids' were larger still. In GaN about 0.07 eV of that comes from how the measured ones are defined. Changes within a host were good to 28%, and those over 0.1 eV had the right sign in 96% of pairs. Ten phonon energies were 37% too low, largely as they leave out the ions beyond the cell.", "light": "Missed. All 16 energies were too low, by 0.45 eV on average (17%; DD-r²SCAN's missed by 12% and HISS's by 11%) and by up to 1.3 in ZnO, though changes over 0.2 eV within a host all had the right sign. Ten widths in GaN were within 11% on average, but their order was unreliable.", "cross_sections": "Missed badly. 30 of 44 got a value. The 16 that release under three times their relaxation energy were off by a median factor of 10, and by up to 10⁵. The other 14 were off by a median factor of about 6,000, and by up to 10¹⁰ or more, nearly all too low, as were all 7 at attractive centres.", "barriers": "Missed. The cross-sections' own had a value for only 11, which missed by 0.02 eV on average, or as much as their size. Of the 16 classical barriers on the curves, 8 were under 0.1 eV, and the rest were 0.12 to 2.3 eV. So a high barrier or a small cross-section here doesn't show that the real capture is slow."}, "known_error": "A random sample, of 69 levels of 25 defects, was repeated in HSE06 in a cell about twice as large, at one k-point. In gaps over 2 eV the levels moved by 0.3% of the gap on average, the relaxation energies by 1.5% of their mean and the barriers by 5% of theirs. In narrower gaps those were 1.3%, 7% and 27%, the last mostly in a few cases. Cross-sections typically moved under twofold, but at worst by over 10⁵ (in Ge). By the later, fuller set of those repeats, about one in nine distances between the minima, and one in seven Huang–Rhys factors, moved by 10% or more. Searching 26 crossings in all coordinates changed their barriers by about 20% of their mean, and lowered 5 by over 0.1 eV. In a small cell, VASP's HSE06 repeated 172 sums of the two relaxation energies to 0.3% of their mean in the wider gaps, and to 0.5% in the narrower. In one more it ended in another electronic state, and was 55% higher. A barrier that rests on an extended curve is rough. Searching 61 defects again, with three times the random moves, found a lower state at 7 of their 183 stable charges (4%).", "definitions": "Q is the mass-weighted distance along the straight line from the higher charge's minimum (x = 0) to the lower's (x = 1). A charge's relaxation energy is its energy at the other's structure above its own minimum. Its phonon energy is from the cell's curvature along Q about that minimum, and its Huang–Rhys factor counts the phonons in its relaxation. A barrier on the curves is the least classical energy at which the two states meet, with the carrier at its band's edge. Tunnelling or a crossing off the line can make a real activation energy far lower, and a repulsive centre's field adds to it. Marcus's is (released − λ)²/4λ, for the mean relaxation energy λ, where the two are within twofold. A capture is inverted if it releases more than the final charge's relaxation energy. Light's energies are vertical ones, between the level and that band's edge. They're given where they lie in the gap and both charges keep the carrier on the defect, and don't show that it glows. A width is at half height, for a Gaussian. It takes one vibration along the line for all those in the cell, and so is narrower than they would give wherever soft and stiff ones both take part. A cross-section is for direct capture by many phonons alone, into one final structure, and is the coefficient over √(3kT/m), with the density-of-states mass. It leaves out capture through excited or hydrogen-like states, other vibrations, Auger capture and light, so a real one can be far larger. The carrier is taken to be in its band, though many oxides trap holes by themselves. A host's atom between the sites, with an empty site beside it, has sometimes just swung aside by about 1 Å, with its bonds whole. A small v is a vacancy.", "notes_with_values_in_HSE06_unless_they_name_another_method": ["In this host HSE06 traps a hole with no defect, about 0.35 eV from its band's edge. So a defect binds one only by as much as its level is deeper than that."], "band_gap_eV": {"HSE06": 5.62, "DD-r²SCAN": 6.33, "HISS": 6.49, "r²SCAN": 4.47}, "level_above_valence_band_eV": {"HSE06": 3.82, "DD-r²SCAN": 4.08, "HISS": 4.28, "r²SCAN": 3.12}, "distance_between_the_minima_u½Å": {"HSE06": 1.66, "DD-r²SCAN": 1.66, "HISS": 1.6, "r²SCAN": 1.67}, "longest_move_of_an_atom_Å": {"HSE06": 0.13, "DD-r²SCAN": 0.14, "HISS": 0.13, "r²SCAN": 0.14}, "part_of_each_relaxation_energy_from_ions_beyond_the_cell_eV": 0.29, "states": [{"charge": 0, "net_spin_μB": 1, "structure_in_HSE06": "One Ga lies on a 7-fold site of Hf, with 6 O at 1.93 to 2.24 Å. One W lies on a 7-fold site of Hf, with 7 O at 1.89 to 2.28 Å. Those two atoms are 3.71 Å apart.", "relaxation_energy_eV": {"HSE06": 0.94, "DD-r²SCAN": 0.98, "HISS": 1.02, "r²SCAN": 0.86}, "phonon_energy_meV": {"HSE06": 46, "DD-r²SCAN": 47, "HISS": 51, "r²SCAN": 43}, "Huang_Rhys_factor": {"HSE06": 18.0, "DD-r²SCAN": 18.0, "HISS": 18.0, "r²SCAN": 17.0}}, {"charge": -1, "net_spin_μB": 2, "structure_in_HSE06": "One Ga lies on a 7-fold site of Hf, with 6 O at 1.93 to 2.26 Å. One W lies on a 7-fold site of Hf, with 7 O at 1.99 to 2.30 Å. Those two atoms are 3.65 Å apart.", "relaxation_energy_eV": {"HSE06": 0.94, "DD-r²SCAN": 0.98, "HISS": 1.03, "r²SCAN": 0.83}, "phonon_energy_meV": {"HSE06": 44, "DD-r²SCAN": 45, "HISS": 48, "r²SCAN": 41}, "Huang_Rhys_factor": {"HSE06": 18.0, "DD-r²SCAN": 19.0, "HISS": 19.0, "r²SCAN": 17.0}}], "electron_capture": {"reaction": "Ga_Hf–W_Hf(0) + e⁻ → Ga_Hf–W_Hf(-1)", "centre": "neutral", "energy_released_eV": {"HSE06": 1.8, "DD-r²SCAN": 2.26, "HISS": 2.22, "r²SCAN": 1.34}, "barrier_on_the_curves_eV": {"r²SCAN": 0.09}, "Marcus's_barrier_eV": {"HSE06": 0.2, "DD-r²SCAN": 0.42, "HISS": 0.34, "r²SCAN": 0.07}, "emitted_light_eV": {"HSE06": 0.87, "DD-r²SCAN": 1.28, "HISS": 1.19, "r²SCAN": 0.51}, "its_width_at_0_K_eV": {"HSE06": 0.54, "DD-r²SCAN": 0.55, "HISS": 0.58}, "absorbed_light_that_frees_the_carrier_eV": {"HSE06": 2.74, "DD-r²SCAN": 3.23, "HISS": 3.24, "r²SCAN": 2.2}, "doubts_on_the_cross_section": "With the coupling at Ga_Hf–W_Hf(0) instead, HSE06 gives 6.5e-19 cm².", "direct_multiphonon_cross_section_at_300_K_cm²": {"HSE06": 1.4e-17, "DD-r²SCAN": 1.7e-19, "HISS": 8.6e-19, "r²SCAN": 2.2e-16}, "its_range_among_the_hybrids_in_decades": 1.9, "in_HSE06": {"coupling_eV_per_u½Å": 0.013, "coupling_taken_at": "Ga_Hf–W_Hf(-1)", "Sommerfeld_factor_at_300_K": 1.0, "coefficient_at_300_K_cm³_per_s": 1.2e-10, "cross_section_cm²": {"150 K": 1e-17, "450 K": 2.4e-17}, "its_activation_energy_near_300_K_eV": 0.03}}, "hole_capture": {"reaction": "Ga_Hf–W_Hf(-1) + h⁺ → Ga_Hf–W_Hf(0)", "centre": "attractive", "energy_released_eV": {"HSE06": 3.82, "DD-r²SCAN": 4.08, "HISS": 4.28, "r²SCAN": 3.12}, "barrier_rests_on_an_extended_curve_in": "HSE06, DD-r²SCAN, HISS and r²SCAN", "barrier_on_the_curves_eV": {"DD-r²SCAN": "over 2.5", "HISS": "over 2.5"}, "Marcus's_barrier_eV": {"HSE06": 2.21, "DD-r²SCAN": 2.46, "HISS": "over 2.5", "r²SCAN": 1.53}, "emitted_light_eV": {"HSE06": 2.88, "DD-r²SCAN": 3.1, "HISS": 3.25, "r²SCAN": 2.27}, "its_width_at_0_K_eV": {"HSE06": 0.53, "DD-r²SCAN": 0.55, "HISS": 0.57, "r²SCAN": 0.51}, "absorbed_light_that_frees_the_carrier_eV": {"HSE06": 4.75, "DD-r²SCAN": 5.05, "HISS": 5.31, "r²SCAN": 3.96}, "doubts_on_the_cross_section": "In HSE06 the capture releases over three times its relaxation energy, where one vibration gives far too little, and other routes usually take over. An attractive centre often captures much faster through its hydrogen-like states.", "direct_multiphonon_cross_section_at_300_K_cm²": {"HSE06": "under 1e-24", "DD-r²SCAN": "under 1e-24", "HISS": "under 1e-24", "r²SCAN": "under 1e-24"}, "in_HSE06": {"coupling_eV_per_u½Å": 0.0072, "coupling_taken_at": "Ga_Hf–W_Hf(0)", "Sommerfeld_factor_at_300_K": 9.0}}, "agreement_between_methods": {"the_level_lies": {"in the gap's upper half": "HSE06, DD-r²SCAN, HISS and r²SCAN"}, "the_lower_barrier_on_the_curves_is": {"the electron's": "HSE06, DD-r²SCAN, HISS and r²SCAN"}, "the_electron's_capture_is": {"inverted": "HSE06, DD-r²SCAN, HISS and r²SCAN"}, "the_hole's_capture_is": {"inverted": "HSE06, DD-r²SCAN, HISS and r²SCAN"}, "range_of_λ_among_the_hybrids_as_percent_of_its_mean": 9}, "atoms_in_HSE06": {"orbital_that_takes_the_carrier": "By Löwdin's projections at x = 0.5 and one k-point, which can make like atoms differ, it has 69% on W1 (mostly d), and 2% on the half of the atoms that is furthest from the defect.", "bonds_and_near_distances_that_change_most_Å_from_0_to_-1": ["O3–W1 1.938 → 2.055", "O3–Hf1 2.222 → 2.119", "O1–W1 1.894 → 1.987", "Zr2–O3 2.218 → 2.143", "O5–W1 1.974 → 2.039", "O5–Zr1 2.135 → 2.071"], "columns": "atom | place at x = 0, in Å from the defect's middle | move to x = 1, in Å | moments at x = 0 and 1, in μB | Bader charges likewise", "nearest_atoms": ["Ga1 | 1.37 -1.25 0.06 | -0.02 0.01 -0.01 | 0.00 0.01 | 2.04 2.03", "W1 | -1.37 1.25 -0.06 | 0.02 -0.03 0.03 | 0.76 1.52 | 2.90 2.51", "O1 | -0.60 0.18 -1.42 | 0.09 -0.10 -0.01 | 0.02 0.06 | -1.24 -1.29", "O2 | 0.34 -2.65 -0.80 | 0.01 -0.03 0.02 | 0.00 0.00 | -1.36 -1.36", "O3 | -2.27 2.80 -0.79 | -0.03 0.09 0.03 | 0.05 0.06 | -1.30 -1.34", "O4 | 1.79 -2.13 1.76 | -0.01 0.01 -0.01 | 0.00 0.00 | -1.35 -1.35", "O6 | -2.69 0.31 1.19 | -0.07 -0.03 0.01 | 0.03 0.05 | -1.33 -1.35", "O7 | 2.99 -2.17 -0.79 | -0.01 0.01 0.00 | 0.00 0.00 | -1.36 -1.36", "O8 | 2.15 0.13 -1.26 | 0.04 0.02 0.01 | 0.00 0.00 | -1.37 -1.37", "O9 | 0.29 2.28 -0.73 | 0.01 0.03 -0.06 | 0.02 0.04 | -1.32 -1.34", "O10 | -0.09 -0.17 1.06 | 0.00 0.00 0.02 | 0.02 0.03 | -1.33 -1.33", "O11 | 2.55 0.23 1.25 | -0.01 0.01 0.01 | 0.00 0.00 | -1.36 -1.36", "O12 | -3.04 0.27 -1.27 | 0.01 -0.01 -0.03 | 0.01 0.02 | -1.34 -1.35", "Zr1 | -1.71 3.92 2.49 | 0.01 -0.01 -0.01 | 0.00 0.01 | 2.75 2.74", "Zr2 | -1.68 3.94 -2.60 | -0.01 -0.04 0.05 | 0.01 0.02 | 2.74 2.73", "Hf1 | -4.03 3.93 -0.04 | 0.03 -0.01 -0.01 | 0.01 0.02 | 2.78 2.77"]}, "curves_in_HSE06": {"columns": "x | Q in u½Å | the cell's energy in eV above its own minimum, of Ga_Hf–W_Hf(0) | of Ga_Hf–W_Hf(-1). Brackets mark a point that the curve leaves out, as one charge's electrons are changing their state there or before it, and a dash one that wasn't obtained.", "points": ["-1.82 | -3.04 | 2.612 | –", "-1.36 | -2.27 | 1.413 | (3.172)", "-0.91 | -1.52 | 0.612 | (2.330)", "-0.45 | -0.76 | 0.148 | 1.377", "0.00 | 0.00 | 0.000 | 0.650", "0.25 | 0.42 | 0.043 | 0.364", "0.50 | 0.83 | 0.168 | 0.161", "0.75 | 1.25 | 0.373 | 0.040", "1.00 | 1.66 | 0.654 | 0.000", "1.47 | 2.44 | 1.372 | 0.137", "1.98 | 3.29 | 2.434 | 0.595", "2.51 | 4.17 | (3.740) | 1.396", "3.07 | 5.10 | – | 2.597"]}, "host_crystal": {"primitive_cell_Å": ["0.0000 5.0511 0.0000", "-0.0077 0.0000 5.0781", "5.2654 0.0000 -0.0080"], "supercell_matrix": [[-2, 1, -1], [1, -2, -1], [-1, -2, 1]], "nearest_image_Å": 12.5, "means_over_directions_in_r²SCAN": {"optical_permittivity": 4.88, "static_permittivity": 23.6, "mean_longitudinal_optical_phonon_meV": 83}, "masses_of_one_band_and_valley_in_HSE06": {"electron": {"density_of_states": 1.8, "harmonic_mean": 1.8}, "hole": {"density_of_states": 2.5, "harmonic_mean": 1.7}}}, "run_times": ["HSE06 relaxation and search for lower electronic states in our DFT code, 3 runs (144 atoms): 37 to 40 s each on one H100.", "HSE06 in our DFT code: both charges' relaxations, the points of both curves, and the searches for lower electronic states (144 atoms): 378 s on one H100.", "HSE06 relaxation of the perfect supercell, and band edges in the primitive cell, in our DFT code (144 atoms): 24 s on one H200.", "HSE06 electron–phonon couplings with the band edges in our DFT code (144 atoms): 202 s on one H100.", "DD-r²SCAN in our DFT code: both charges' relaxations, the points of both curves, and the searches for lower electronic states (144 atoms): 359 s on one H100.", "DD-r²SCAN relaxation of the perfect supercell, and band edges in the primitive cell, in our DFT code (144 atoms): 24 s on one H200.", "HISS in our DFT code: both charges' relaxations, the points of both curves, and the searches for lower electronic states (144 atoms): 373 s on one H100.", "HISS relaxation of the perfect supercell, and band edges in the primitive cell, in our DFT code (144 atoms): 34 s on one H200.", "r²SCAN in our DFT code: both charges' relaxations, the points of both curves, and the searches for lower electronic states (144 atoms): 1,435 s on 32 vCPUs (AMD EPYC 9755).", "r²SCAN relaxation of the perfect supercell, and band edges in the primitive cell, in our DFT code (144 atoms): 17 s on 32 vCPUs (AMD EPYC)."]}